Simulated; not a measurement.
{"formula": "Gd3Co2Ge3", "space_group": "Cmcm", "property": "relaxed structure and formation energy", "method": {"name": "r²SCAN", "program": "dft", "known_error": "On magnetic metals in our tests, it missed measured formation enthalpies by 0.08 eV per atom and volumes by 2% on average. Its competing phases and elements may have used any of our builds. Put on one zero, their energies agreed within 0.13 meV per atom in nine of ten, but about one magnetic run in fifty ended in another state."}, "notes": ["A learned potential took the relaxation's first steps, and DFT finished it. No distortion of lower symmetry was looked for, except any that an order of spins or orbitals brings, so the crystal may be unstable against one.", "The hull is built from a list of measured and predicted phases of these elements, in the same method. Most of those were relaxed by a learned potential and then loosely by DFT, which in a few left the potential's cell as it was.", "In our tests the cohesive energies of 22 transition metals missed by 0.4 eV per atom on average, and a compound carries its elements' errors in proportion.", "The states at the Fermi level are averaged over about 0.1 eV.", "A label such as Gd1 counts that element's sites, in the structure's order.", "Our list of phases has no other structure of this formula, so none was compared.", "r²SCAN puts the magnetic metals Cr, Fe and Co too low in energy beside many of their compounds, so one that has been made can seem unstable, most of all where that element is among its competing phases. In our tests, the formation energies of CoSb, Co₂P, Zr₂Co, HfCo₂, FeGe, FeSi and Cr₃Si lay about 0.1 to 0.2 eV per atom above measured ones, but those of Pt's alloys with Cr or Fe (CrPt₃, FePt, FePt₃ and Fe₃Pt) lay about as far below.", "r²SCAN can give a metal moments that are too large, or that the real one lacks, and can choose the wrong order."], "values": {"formation_energy_eV_per_atom": -0.674, "energy_above_hull_meV_per_atom": 17, "cohesive_energy_eV_per_atom": 4.82, "band_gap_eV": 0.0, "states_at_fermi_level_per_eV_per_atom": 0.32, "unenhanced_sommerfeld_coefficient_mJ_per_K2_per_mol_of_atoms": 0.75, "density_g_per_cm3": 8.53, "volume_Å3_per_atom": 19.64, "magnetic_order": "ferrimagnetic", "kind_of_order_is_decided_in_this_method": true, "net_moment_μB_per_formula_unit": 19.2, "dimensions_of_bonding": 3, "is_polar": false, "nearest_neighbours_Å": {"Co–Ge": 2.4, "Gd–Ge": 2.96}, "neighbours": {"Gd1": "5 Ge (4 at 2.96 and 1 at 3.19 Å), 4 Co at 3.24 Å and 6 Gd (2 at 3.56 and 4 at 3.68 Å)", "Gd2": "7 Ge at 3.02 to 3.27 Å, 4 Co (2 at 3.05, 1 at 3.08 and 1 at 3.11 Å) and 4 Gd (1 at 3.56, 1 at 3.60 and 2 at 3.68 Å)", "Co": "4 Ge (2 at 2.40, 1 at 2.53 and 1 at 2.64 Å) and 6 Gd at 3.05 to 3.24 Å", "Ge1": "2 Co at 2.64 Å (122° apart) and 7 Gd (2 at 2.96, 4 at 3.02 and 1 at 3.19 Å)", "Ge2": "3 Co (2 at 2.40 and 1 at 2.53 Å), 1 Ge at 2.77 Å and 6 Gd at 2.96 to 3.27 Å"}, "shortest_distances_of_other_pairs_Å": {"Co–Co": 3.33}, "lowest_mixture_of_other_formulas": [{"formula": "Gd2CoGe2", "space_group": "C2/m", "share_of_atoms": 0.938, "formation_energy_eV_per_atom": -0.738, "structure_is_by_analogy": true}, {"formula": "Co", "share_of_atoms": 0.062}], "energy_above_that_mixture_meV_per_atom": 17}, "structure": {"cell": {"a": 4.226, "b": 10.533, "c": 14.123}, "sites": [["Gd", "4c", 0, 0.1336, 0.25], ["Gd", "8f", 0, 0.4159, 0.1111], ["Co", "8f", 0, 0.2904, 0.586], ["Ge", "4c", 0, 0.8307, 0.25], ["Ge", "8f", 0, 0.12, 0.0405]], "relaxed_in": "r²SCAN", "before_relaxation": {"source": "a calculated one from the Open Quantum Materials Database", "space_group": "Cmcm", "cell": {"a": 4.193, "b": 10.659, "c": 14.031}, "sites": [["Gd", "4c", 0, 0.139, 0.25], ["Gd", "8f", 0, 0.4179, 0.11], ["Co", "8f", 0, 0.2864, 0.5888], ["Ge", "4c", 0, 0.8334, 0.25], ["Ge", "8f", 0, 0.1256, 0.0407]]}}, "notes_on_the_results": {"notes": ["The formation energy is relative to ferromagnetic hcp Gd, ferromagnetic fcc Co (lower in r²SCAN than its usual form) and diamond Ge.", "The relaxed crystal is itself among the listed phases, one built by analogy with a form of Tb₃Co₂Ge₃."]}, "run_times": {"relaxation_and_ground_state": ["The learned potential PET-OMat, first guess at the structure, which DFT may not use (16 atoms): 7 s on 4 vCPUs (Intel Xeon).", "r²SCAN single point (16 atoms, 40 k-points, spin-polarised): 34 s on 4 vCPUs (AMD EPYC).", "r²SCAN single point, 70 runs (spin-polarised): from 16 s to 2.4 min (both of those: 16 atoms, 180 k-points, light settings) on 16 vCPUs (AMD EPYC), summing to 52 min.", "r²SCAN relaxation, 4 runs (spin-polarised): from 57 s (16 atoms, 180 k-points, 7 steps) to 87 s (32 atoms, 72 k-points, 7 steps) on 16 vCPUs (AMD EPYC), summing to 4.7 min.", "r²SCAN single point with band energies (16 atoms, 288 k-points, bands at 147 k-points, spin-polarised): 66 s on 16 vCPUs (AMD EPYC).", "Together these used 15 vCPU-hours."]}}